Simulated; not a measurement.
{"formula": "Na6MnO4", "space_group": "P6_3mc", "property": "infrared spectrum", "method": {"name": "r²SCAN+U (U = 1.7 eV on Mn), from the harmonic vibrations at Γ and the Born charges, with those charges from Berry phases, and with the electronic permittivity in HSE06", "program": "dft", "known_error": "In our tests of r²SCAN on 200 measured infrared and Raman lines of 41 crystals, half of the frequencies were within 1.6% and nine in ten within 7%, soft ones worst, but no intensity was compared with a measurement; none of those tests was on a magnet."}, "notes": ["In our tests HSE06's electronic permittivity was 5% below the measured one in MnO, and 7 to 25% below PBEsol+U's in four oxides.", "By symmetry, the optical modes are 11E2, seen in Raman spectra alone; 7A1 + 10E1, seen in both Raman and infrared spectra; and 3A2 + 8B1 + 3B2, seen in neither.", "Only a few kinds of bond are examined in naming a mode's motion, so it may also stretch others.", "The lines are at their harmonic, transverse frequencies. Stability away from Γ wasn't calculated. Intensities are areas, averaged over directions and for a mole of the formula as it's written. A relative one has the largest as 100, and is null where symmetry forbids the line. Brackets give the direction of the field that is absorbed. Only the main shares of the kinetic energy are given.", "The remaining notes are on the crystal's structure and ground state.", "In our tests on oxides of divalent Mn or Ni, the gap in r²SCAN with a U was mostly too narrow, by up to 1.8 eV.", "r²SCAN+U can choose the wrong magnetic order, or give one to a crystal that really has none."], "caution": "Some of these results are doubtful; see the notes after them.", "structure": {"cell": {"a": 7.636, "c": 5.867}, "sites": [["Na", "6c", 0.1401, 0.8599, 0], ["Na", "6c", 0.4616, 0.5384, 0.3316], ["Mn", "2b", "1/3", "2/3", 0.7262], ["O", "2b", "1/3", "2/3", 0.0697], ["O", "6c", 0.1869, 0.8131, 0.6088]], "relaxed_in": "r²SCAN+U (U = 1.7 eV on Mn)", "starting_structure": "a calculated one from the Materials Project"}, "values": {"infrared_active_lines": 17, "strongest_line_cm-1": 442, "its_intensity_km_per_mol": 737, "total_intensity_km_per_mol": 3505, "highest_polar_longitudinal_frequency_cm-1": 562, "lines": [{"frequency_cm-1": 92, "symmetry": "E2", "relative_intensity": null, "raman_active": true, "kinetic_energy": "Na 65%, O 31%"}, {"frequency_cm-1": 93, "symmetry": "B2", "relative_intensity": null, "raman_active": false, "kinetic_energy": "Na 93%"}, {"frequency_cm-1": 105, "symmetry": "A2", "relative_intensity": null, "raman_active": false, "kinetic_energy": "Na 66%, O 34%"}, {"frequency_cm-1": 115, "symmetry": "E2", "relative_intensity": null, "raman_active": true, "kinetic_energy": "Na 91%"}, {"frequency_cm-1": 122, "symmetry": "E1 (⊥ c)", "relative_intensity": 14, "raman_active": true, "kinetic_energy": "Na 89%"}, {"frequency_cm-1": 130, "symmetry": "B1", "relative_intensity": null, "raman_active": false, "kinetic_energy": "Mn 58%, Na 25%, O 16%", "motion": "shifts MnO₄ groups"}, {"frequency_cm-1": 134, "symmetry": "E2", "relative_intensity": null, "raman_active": true, "kinetic_energy": "Na 68%, Mn 19%"}, {"frequency_cm-1": 143, "symmetry": "E1 (⊥ c)", "relative_intensity": 12, "raman_active": true, "kinetic_energy": "Na 64%, Mn 22%"}, {"frequency_cm-1": 146, "symmetry": "A2", "relative_intensity": null, "raman_active": false, "kinetic_energy": "Na 74%, O 26%"}, {"frequency_cm-1": 155, "symmetry": "E2", "relative_intensity": null, "raman_active": true, "kinetic_energy": "Na 43%, Mn 39%, O 18%"}, {"frequency_cm-1": 159, "symmetry": "A1 (∥ c)", "relative_intensity": 0, "raman_active": true, "kinetic_energy": "Na 77%, Mn 22%"}, {"frequency_cm-1": 173, "symmetry": "E1 (⊥ c)", "relative_intensity": 0, "raman_active": true, "kinetic_energy": "Na 81%"}, {"frequency_cm-1": 173, "symmetry": "B1", "relative_intensity": null, "raman_active": false, "kinetic_energy": "Na 94%"}, {"frequency_cm-1": 181, "symmetry": "E2", "relative_intensity": null, "raman_active": true, "kinetic_energy": "Na 97%"}, {"frequency_cm-1": 201, "symmetry": "E1 (⊥ c)", "relative_intensity": 46, "raman_active": true, "kinetic_energy": "Na 67%, O 32%"}, {"frequency_cm-1": 202, "symmetry": "A1 (∥ c)", "relative_intensity": 24, "raman_active": true, "kinetic_energy": "Na 81%, O 16%"}, {"frequency_cm-1": 228, "symmetry": "A1 (∥ c)", "relative_intensity": 1, "raman_active": true, "kinetic_energy": "Na 64%, Mn 27%"}, {"frequency_cm-1": 229, "symmetry": "B2", "relative_intensity": null, "raman_active": false, "kinetic_energy": "O 58%, Na 42%", "motion": "turns MnO₄ groups"}, {"frequency_cm-1": 232, "symmetry": "B1", "relative_intensity": null, "raman_active": false, "kinetic_energy": "Na 94%"}, {"frequency_cm-1": 233, "symmetry": "E2", "relative_intensity": null, "raman_active": true, "kinetic_energy": "O 50%, Na 45%"}, {"frequency_cm-1": 243, "symmetry": "E1 (⊥ c)", "relative_intensity": 14, "raman_active": true, "kinetic_energy": "O 67%, Na 29%"}, {"frequency_cm-1": 244, "symmetry": "E2", "relative_intensity": null, "raman_active": true, "kinetic_energy": "Na 83%"}, {"frequency_cm-1": 254, "symmetry": "E1 (⊥ c)", "relative_intensity": 89, "raman_active": true, "kinetic_energy": "Na 57%, O 37%"}, {"frequency_cm-1": 261, "symmetry": "E1 (⊥ c)", "relative_intensity": 5, "raman_active": true, "kinetic_energy": "Na 49%, O 46%"}, {"frequency_cm-1": 266, "symmetry": "A1 (∥ c)", "relative_intensity": 69, "raman_active": true, "kinetic_energy": "Na 65%, O 35%"}, {"frequency_cm-1": 269, "symmetry": "E2", "relative_intensity": null, "raman_active": true, "kinetic_energy": "Na 64%, O 33%"}, {"frequency_cm-1": 277, "symmetry": "B1", "relative_intensity": null, "raman_active": false, "kinetic_energy": "Na 92%"}, {"frequency_cm-1": 282, "symmetry": "E2", "relative_intensity": null, "raman_active": true, "kinetic_energy": "O 78%, Na 19%", "motion": "bends MnO₄ groups"}, {"frequency_cm-1": 285, "symmetry": "B2", "relative_intensity": null, "raman_active": false, "kinetic_energy": "Na 66%, O 34%"}, {"frequency_cm-1": 286, "symmetry": "A1 (∥ c)", "relative_intensity": 15, "raman_active": true, "kinetic_energy": "Na 58%, O 29%"}, {"frequency_cm-1": 286, "symmetry": "E1 (⊥ c)", "relative_intensity": 3, "raman_active": true, "kinetic_energy": "Na 61%, O 26%"}, {"frequency_cm-1": 288, "symmetry": "A2", "relative_intensity": null, "raman_active": false, "kinetic_energy": "Na 59%, O 41%"}, {"frequency_cm-1": 308, "symmetry": "B1", "relative_intensity": null, "raman_active": false, "kinetic_energy": "Na 63%, Mn 19%, O 17%"}, {"frequency_cm-1": 315, "symmetry": "B1", "relative_intensity": null, "raman_active": false, "kinetic_energy": "O 74%, Na 25%"}, {"frequency_cm-1": 322, "symmetry": "E1 (⊥ c)", "relative_intensity": 29, "raman_active": true, "kinetic_energy": "O 55%, Na 45%"}, {"frequency_cm-1": 364, "symmetry": "E2", "relative_intensity": null, "raman_active": true, "kinetic_energy": "O 71%, Na 22%", "motion": "bends MnO₄ groups"}, {"frequency_cm-1": 418, "symmetry": "E2", "relative_intensity": null, "raman_active": true, "kinetic_energy": "O 82%", "motion": "stretches Mn–O antisymmetrically"}, {"frequency_cm-1": 442, "symmetry": "E1 (⊥ c)", "relative_intensity": 100, "raman_active": true, "kinetic_energy": "O 80%, Mn 16%", "motion": "stretches Mn–O antisymmetrically"}, {"frequency_cm-1": 472, "symmetry": "B1", "relative_intensity": null, "raman_active": false, "kinetic_energy": "O 87%", "motion": "stretches Mn–O antisymmetrically"}, {"frequency_cm-1": 481, "symmetry": "A1 (∥ c)", "relative_intensity": 43, "raman_active": true, "kinetic_energy": "O 87%", "motion": "stretches Mn–O antisymmetrically"}, {"frequency_cm-1": 516, "symmetry": "A1 (∥ c)", "relative_intensity": 10, "raman_active": true, "kinetic_energy": "O 98%", "motion": "stretches Mn–O symmetrically"}, {"frequency_cm-1": 527, "symmetry": "B1", "relative_intensity": null, "raman_active": false, "kinetic_energy": "O 94%", "motion": "stretches Mn–O"}]}, "ground_state": {"method": "r²SCAN+U", "program": "dft", "energy_above_hull_meV_per_atom": 14, "magnetic_order": "ferromagnetic", "kind_of_order_is_decided_in_this_method": false}, "notes_on_the_results": {"notes": ["The second strongest line, at 254 cm⁻¹, is 89% as strong as the strongest, so a small error could make them change places.", "The Born charges, as means over directions and each element's atoms, are 0.97 for Na, 1.70 for Mn and −1.87 for O. A line's dipole needn't follow from the mean Born charges, since their principal values run from −2.44 to −1.57 for O.", "The remaining notes are on the crystal's structure and ground state.", "The magnetic order is undecided, since the lowest states are too close to rank with confidence.", "The gap depends on the order: in r²SCAN+U and on the same k-points, another state, with opposed spins and no net moment, has a gap that is 0.14 eV wider."]}, "run_times": {"this_property": ["r²SCAN+U finite-difference Γ-point phonons with their ground state (22 atoms, 96 k-points, spin-polarised): 4.4 min on 16 vCPUs (AMD EPYC).", "r²SCAN+U single point with Berry-phase polarisation, 17 runs (22 atoms, 175 k-points, spin-polarised): 14 to 53 s each on 16 vCPUs, summing to 10 min.", "HSE06 single point (22 atoms, 36 k-points, spin-polarised): 41 s on 16 vCPUs (AMD EPYC).", "HSE06 DFPT permittivity and Born charges with their ground state (22 atoms, 36 k-points, further k-points of its own for the field's response, spin-polarised): 5.4 min on 32 vCPUs (AMD EPYC).", "Together these used 6.9 vCPU-hours."]}}